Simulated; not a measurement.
{"molecule": "Al(NEt2)", "what": "How (diethylamido)aluminium ionises, takes up an electron and breaks into ions, in the gas", "formula": "C4H10AlN", "ligands": {"NEt2": "diethylamido"}, "about": "Each species is calculated as one molecule in vacuum, in its lowest form found. Molecules are chosen to fill series, and some have never been made.", "series": ["The ions of M(NEt2), in the gas", "The ions of AlX, in the gas", "The ions of AlHₙ(NEt2), in the gas", "The ions of AlMeₙ(NEt2), in the gas", "The ions of AlClₙ(NEt2), in the gas", "The ions of Al(NEt2)ₙ, in the gas", "Ions by the loss of NEt2 from M(NEt2), in the gas", "Ions by the loss of X from AlX, in the gas", "Ions by the loss of NEt2 from AlHₙ(NEt2), in the gas", "Ions by the loss of NEt2 from AlMeₙ(NEt2), in the gas", "Ions by the loss of NEt2 from AlClₙ(NEt2), in the gas", "Ions by the loss of NEt2 from Al(NEt2)ₙ, in the gas"], "method": {"program": "PySCF 2.15.1, with density fitting. Our own code converges most of its orbitals, by direct minimisation, moves the atoms, and does some of its sums in a faster order.", "structures": "Relaxed in ωB97X-D3(BJ) and def2-TZVP (def2-SVP on C and H past 12 atoms), with core potentials beyond Kr, and with diffuse s and p functions for an anion. Differences of its forces gave the harmonic vibrations. Hirshfeld's charges and spins rest on spherical, spin-restricted Hartree–Fock atoms in their ground configurations, with fractional fillings.", "search": "A neutral's shapes, conformers and spins were searched with the learned potential OrbMol-v2, and then with DFT. Each ion was relaxed in its likely spins, first in def2-SVP, from the neutral's structure, from forms that the potential proposed and, with up to 8 atoms, from stretched and bent ones. It's the lowest form that any start reached, even if its bonds changed. Other isomers weren't searched for, and may lie lower.", "energies": "Differences of single points on those structures, with all electrons and scalar relativity (X2C), in x2c-TZVPPall with diffuse s, p and d functions (on H, x2c-TZVPall with a diffuse s). Each electronic state is the lowest found in ωB97X-D3(BJ), and the other methods start from it. Open shells are unrestricted, and so is a singlet where that was found to lower it. The main method is ωB97M-V, whose VV10 term is added after convergence, and B2GP-PLYP is a double hybrid. Each species has the spin that is lowest in ωB97M-V, unless all three other functionals put another lower. PBE0, and r²SCAN more so, tend to spread a hole or an extra electron too widely, which makes such ions too stable. An anion counts only if it holds its electron, in ωB97M-V and at its own structure, since the energy of one that doesn't depends on the basis.", "CCSD(T)": "On BHandHLYP's determinant of the same state, in x2c-QZVPPall with diffuse s to f functions (on H, x2c-TZVPPall with diffuse s and p). The empty orbitals are cut to the natural ones with fillings over about 10⁻⁴, and MP2 adds the rest. The valence is correlated, with the outer core of groups 1 to 12 and the filled d shell of groups 13 and 14. It isn't extrapolated to a complete basis.", "shared_terms": "Every method's value includes the same spin–orbit shift, from two-component X2C with Boettger's screening, in a split-valence basis, with 30% exact and 70% non-collinear Slater exchange, whose spin part is scaled where a transition metal's spin would otherwise change. In tests that scaling itself lowered a state by up to 0.14 eV (2% of an ionisation energy), and which states had it isn't recorded. The shift can also miss much of a degenerate level's lowering, which matters most in small radicals of heavy metals. Adiabatic values and thresholds are for 0 K, with the same unscaled zero-point energies. Vertical ones have none. An affinity is positive where the anion lies below the neutral.", "neutrals_whose_search_was_refined_in_PBE0-D3(BJ)_in_dft": ["NEt2"]}, "checks_against_measurements": ["On 58 measured vertical ionisation energies of main-group molecules (all closed-shell, and mostly halides, hydrides and organics), ωB97M-V is off by a mean of 0.14 eV (1.3%), which passes the limit of 3% that was set beforehand, as do its trends. Its mean signed error is -0.7%, and its largest is 0.64 eV. Its differences between related molecules are 8% off, and 123 of the 123 that are clearly not zero have the right sign. The other methods' mean errors are PBE0-D3(BJ) 2.6% on 58, r²SCAN-D4 3.9% on 58, B2GP-PLYP-D3(BJ) 1.5% on 58, CCSD(T) 0.8% on 57.", "On 34 measured adiabatic ionisation energies of main-group molecules (mostly small hydrides, halides and alkyls, and none of Ga, In, Sn or Zn), ωB97M-V is off by a mean of 0.16 eV (1.6%), which passes the limit of 3% that was set beforehand, as do its trends. It had no case like this one, so this counts as unchecked.", "On 16 measured thresholds of dissociative ionisation (of halomethanes, three hydrides and three carbonyls), ωB97M-V is off by a mean of 0.25 eV (2.1%), which passes the limit of 3% that was set beforehand, as do its trends. It had no case like this one, so this counts as unchecked.", "Vertical affinities and the other thresholds have no check of their own."], "check_of_the_search": "120 of these molecules, of up to 25 atoms, were drawn at random and calculated again from other starts, with twice the search. Of 63 main-group ones, 59 kept their ionisation energies and adiabatic affinity within 0.05 eV (about 0.5% of an ionisation energy), and in 1 a value changed by over 0.2 eV or only one search found the ion. Of 57 with a transition metal, 54 kept their ionisation energies and adiabatic affinity within 0.05 eV (about 0.5% of an ionisation energy), and in none a value changed by over 0.2 eV or only one search found the ion.", "check_in_a_second_code": "Psi4 1.11 repeated ωB97M-V's single points for 56 small molecules drawn at random, from its own first guess and with no search for the electronic state. Of 99 adiabatic ionisation energies and affinities, 88 agree within 0.02 eV (about 0.2% of an ionisation energy, or 1% of an affinity), and 9 differ by over 0.1 eV. In 8 of those Psi4's total energies are the higher, as they would be if it stopped in a higher state. The median difference is 0.3 meV. ", "ionisation": {"vertical_ionisation_energy": {"eV": {"ωB97M-V": 7.9, "PBE0-D3(BJ)": 7.71, "r²SCAN-D4": 7.57, "B2GP-PLYP-D3(BJ)": 7.74, "CCSD(T)": 7.89}, "agreement": "They agree on its sign, and span 0.33 eV (4% of ωB97M-V's).", "of_which_eV": {"spin–orbit": 0.0}}, "adiabatic_ionisation_energy": {"eV": {"ωB97M-V": 7.67, "PBE0-D3(BJ)": 7.47, "r²SCAN-D4": 7.34, "B2GP-PLYP-D3(BJ)": 7.56, "CCSD(T)": 7.69}, "agreement": "They agree on its sign, and span 0.35 eV (5% of ωB97M-V's).", "of_which_eV": {"zero-point": -0.02, "spin–orbit": 0.0}}, "the_ion's_relaxation_from_the_neutral's_structure_in_ωB97M-V_eV": -0.21, "the_orbital_that_is_emptied_in_ωB97M-V": {"percent_on": {"Al 3s": 55, "Al 3p": 22, "N 2p": 11, "C 2p": 5}, "rms_radius_Å": 1.8, "without_that_electron_it_is_a": "doublet"}}, "attachment": {"notes": ["At the neutral's structure, Al(NEt2)⁻ isn't bound in these calculations, so no vertical affinity is given.", "The lowest form found of Al(NEt2)⁻ doesn't hold its electron in ωB97M-V."]}, "breaking": {"a_threshold_is": "The least energy that an electron has to bring, for two parts at rest in their lowest forms. An ion can appear later than that, since no barrier or rate of breaking is calculated, and attachment happens only at the molecule's resonances, which aren't calculated either. A negative threshold means that the step gives out energy. To break a bond into neutrals or an ion pair, an electron usually has to excite the molecule first, which can take several eV more than the energy given. Only the breaks that are listed were calculated, and another, such as one within a ligand or the loss of H2 or HX, may need less.", "breaks": [{"parts": [{"species": "Al", "name": "aluminium atom", "spins": {"Al": "doublet", "Al⁺": "singlet", "Al⁻": "triplet"}, "in_ωB97M-V_eV": {"adiabatic ionisation energy": 5.66, "adiabatic electron affinity": 0.32}}, {"species": "NEt2", "name": "diethylaminyl radical", "spins": {"NEt2": "doublet", "NEt2⁺": "singlet", "NEt2⁻": "singlet"}, "in_ωB97M-V_eV": {"adiabatic ionisation energy, to NEt2⁺ (rearranged)": 5.09, "adiabatic electron affinity": 0.66}, "notes": ["NEt2⁺ has 1 stretched or broken C–H bond (1.97 Å) and 1 new N–H contact at a bonding distance (1.02 Å).", "In the search's def2-SVP, the lowest form with the neutral's bonds is a triplet 3.6 eV higher, which may not be a minimum."]}], "thresholds": [{"bond dissociation energy at 0 K": "Al(NEt2) → Al + NEt2", "eV": {"ωB97M-V": 3.74, "PBE0-D3(BJ)": 3.55, "r²SCAN-D4": 3.48, "B2GP-PLYP-D3(BJ)": 3.71, "CCSD(T)": 3.74}, "agreement": "They agree on its sign, and span 0.26 eV (7% of ωB97M-V's).", "of_which_eV": {"zero-point": -0.11, "spin–orbit": -0.01}}, {"dissociative ionisation": "e⁻ + Al(NEt2) → Al⁺ + NEt2 + 2 e⁻", "eV": {"ωB97M-V": 9.39, "PBE0-D3(BJ)": 9.64, "r²SCAN-D4": 9.64, "B2GP-PLYP-D3(BJ)": 9.59, "CCSD(T)": 9.7}, "agreement": "They agree on its sign, and span 0.31 eV (3% of ωB97M-V's).", "of_which_eV": {"zero-point": -0.11, "spin–orbit": 0.0}, "dissociation_energy_of_Al(NEt2)⁺_into_these_in_ωB97M-V_eV": 1.73}, {"dissociative ionisation": "e⁻ + Al(NEt2) → Al + NEt2⁺ (rearranged) + 2 e⁻", "eV": {"ωB97M-V": 8.83, "PBE0-D3(BJ)": 8.72, "r²SCAN-D4": 8.74, "B2GP-PLYP-D3(BJ)": 8.77, "CCSD(T)": 8.85}, "agreement": "They agree on its sign, and span 0.13 eV (1% of ωB97M-V's).", "of_which_eV": {"zero-point": 0.01, "spin–orbit": -0.01}, "dissociation_energy_of_Al(NEt2)⁺_into_these_in_ωB97M-V_eV": 1.16}, {"dissociative attachment": "e⁻ + Al(NEt2) → Al⁻ + NEt2", "eV": {"ωB97M-V": 3.42, "PBE0-D3(BJ)": 3.05, "r²SCAN-D4": 2.89, "B2GP-PLYP-D3(BJ)": 3.41, "CCSD(T)": 3.3}, "agreement": "They agree on its sign, and span 0.53 eV (15% of ωB97M-V's).", "of_which_eV": {"zero-point": -0.11, "spin–orbit": 0.0}}, {"dissociative attachment": "e⁻ + Al(NEt2) → Al + NEt2⁻", "eV": {"ωB97M-V": 3.08, "PBE0-D3(BJ)": 2.97, "r²SCAN-D4": 2.88, "B2GP-PLYP-D3(BJ)": 3.04, "CCSD(T)": 3.0}, "agreement": "They agree on its sign, and span 0.20 eV (6% of ωB97M-V's).", "of_which_eV": {"zero-point": -0.19, "spin–orbit": -0.01}}, {"ion pair": "e⁻ + Al(NEt2) → Al⁻ + NEt2⁺ (rearranged) + e⁻", "eV": {"ωB97M-V": 8.51, "PBE0-D3(BJ)": 8.22, "r²SCAN-D4": 8.15, "B2GP-PLYP-D3(BJ)": 8.47, "CCSD(T)": 8.42}, "agreement": "They agree on its sign, and span 0.36 eV (4% of ωB97M-V's).", "of_which_eV": {"zero-point": 0.01, "spin–orbit": 0.0}}]}], "notes": ["In ωB97M-V the lowest dissociative ionisation here is e⁻ + Al(NEt2) → Al + NEt2⁺ (rearranged) + 2 e⁻, at 8.83 eV. It's the lowest in the other methods too.", "Of the thresholds given, the lowest whose ion keeps its own bonds is e⁻ + Al(NEt2) → Al⁺ + NEt2 + 2 e⁻, at 9.39 eV.", "In ωB97M-V the lowest dissociative attachment here is e⁻ + Al(NEt2) → Al + NEt2⁻, at 3.08 eV. It's the lowest in the other methods too."]}, "structures": [{"species": "Al(NEt2)", "spin": "singlet", "spins_relaxed": ["singlet", "triplet"], "starts_relaxed": {"by the learned potential": 38, "by DFT": 4}, "in_ωB97X-D3(BJ)": {"parts": [{"part": "Al", "count": 1, "Hirshfeld_charge_e": 0.14}, {"part": "NEt2", "count": 1, "distances_Å": {"Al–N": 1.819}, "Hirshfeld_charge_e": -0.14}], "zero_point_energy_eV": 3.794, "atoms_Å": "Al 0.000 0.000 0.000; C 0.794 2.932 -0.261; C -0.338 2.600 -1.227; N -0.749 1.208 -1.135; C -1.830 0.895 -2.057; C -2.264 -0.563 -1.962; H 0.492 2.756 0.786; H 1.689 2.319 -0.467; H 1.090 3.988 -0.346; H -1.200 3.266 -1.020; H -0.015 2.835 -2.261; H -2.703 1.549 -1.856; H -1.519 1.116 -3.098; H -3.081 -0.779 -2.667; H -2.627 -0.809 -0.949; H -1.430 -1.246 -2.202"}}, {"species": "Al(NEt2)⁺", "spin": "doublet", "⟨S²⟩_in_ωB97M-V": 0.75, "starts_relaxed": {"by the learned potential": 18, "by DFT": 3}, "in_ωB97X-D3(BJ)": {"parts": [{"part": "Al", "count": 1, "Hirshfeld_charge_e": 0.72, "Hirshfeld_spin": 0.81}, {"part": "NEt2", "count": 1, "distances_Å": {"Al–N": 1.739}, "Hirshfeld_charge_e": 0.28, "Hirshfeld_spin": 0.19}], "zero_point_energy_eV": 3.77, "atoms_Å": "Al 0.000 0.000 0.000; C 0.893 2.601 -0.043; C -0.224 2.526 -1.075; N -0.723 1.157 -1.079; C -1.807 0.719 -1.949; C -2.047 -0.758 -1.669; H 0.511 2.354 0.970; H 1.725 1.916 -0.313; H 1.344 3.600 0.043; H -1.037 3.227 -0.817; H 0.154 2.797 -2.075; H -2.719 1.305 -1.746; H -1.532 0.873 -3.007; H -2.852 -1.194 -2.277; H -2.349 -0.915 -0.612; H -1.139 -1.356 -1.897"}}], "run_times": ["search over shapes, conformers and spins, with the learned potential OrbMol-v2 (16 atoms): 51 s on 4 vCPUs (AMD EPYC).", "ωB97X-D3(BJ) relaxations of a neutral species, with its vibrations, and its single points in four functionals and with spin–orbit coupling, and its ions at that structure, its Hartree–Fock orbitals and its dipole in small fields, in PySCF (16 atoms): 523 s on 8 vCPUs (AMD EPYC).", "CCSD(T) in a quadruple-zeta basis, in PySCF, 3 runs (16 atoms): 156 to 552 s each on 16 vCPUs (AMD EPYC, Intel Xeon).", "search over the ions' shapes, conformers and spins, with the learned potential OrbMol-v2, 2 runs (15 to 16 atoms): 43 to 168 s each on 4 vCPUs (AMD EPYC).", "ωB97X-D3(BJ) relaxations of a cation, with its vibrations, and its single points in four functionals and with spin–orbit coupling, in PySCF (16 atoms): 490 s on 8 vCPUs (AMD EPYC).", "ωB97X-D3(BJ) relaxations of an anion, in PySCF (16 atoms): 385 s on 8 vCPUs (AMD EPYC).", "ωB97X-D3(BJ) relaxations of a neutral species, with its vibrations, and its single points in four functionals and with spin–orbit coupling, and its ions at that structure, its Hartree–Fock orbitals and its dipole in small fields, in PySCF, 2 runs (1 to 15 atoms): 32 to 705 s each on 4 vCPUs (AMD EPYC).", "CCSD(T) in a quadruple-zeta basis, in PySCF, 3 runs (1 atoms): 8 to 24 s each on 4 vCPUs (AMD EPYC).", "ωB97X-D3(BJ) relaxations of a cation, with its vibrations, and its single points in four functionals and with spin–orbit coupling, in PySCF, 2 runs (1 to 15 atoms): 9 to 371 s each on 4 vCPUs (AMD EPYC).", "ωB97X-D3(BJ) relaxations of an anion, with its vibrations, and its single points in four functionals and with spin–orbit coupling, in PySCF, 2 runs (1 to 15 atoms): 21 to 432 s each on 4 vCPUs (AMD EPYC).", "CCSD(T) in a quadruple-zeta basis, in PySCF, 6 runs (15 atoms): 184 to 854 s each on 8 vCPUs (AMD EPYC, Intel Xeon)."]}